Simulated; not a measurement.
{"formula": "Sr3FeO4F", "space_group": "I4/mcm", "property": "infrared spectrum", "method": {"name": "r²SCAN+U (U = 2.5 eV on Fe), from the harmonic vibrations at Γ and the Born charges, with those charges from Berry phases, and with the electronic permittivity in HSE06", "program": "dft", "known_error": "In our tests of r²SCAN on 200 measured infrared and Raman lines of 41 crystals, half of the frequencies were within 1.6% and nine in ten within 7%, soft ones worst, but no intensity was compared with a measurement; none of those tests was on a magnet."}, "notes": ["In our tests HSE06's electronic permittivity was 5% below the measured one in MnO, and 7 to 25% below PBEsol+U's in four oxides.", "By symmetry, the optical modes are 3A1g + 2B1g + 4B2g + 6Eg, seen in Raman spectra alone; 5A2u + 8Eu, seen in infrared spectra alone; and 2A1u + 3A2g + 3B1u + B2u, seen in neither.", "Only a few kinds of bond are examined in naming a mode's motion, so it may also stretch others.", "The lines are at their harmonic, transverse frequencies. Stability away from Γ wasn't calculated. Intensities are areas, averaged over directions and for a mole of the formula as it's written. A relative one has the largest as 100, and is null where symmetry forbids the line. Brackets give the direction of the field that is absorbed. Only the main shares of the kinetic energy are given.", "The remaining notes are on the crystal's structure and ground state.", "In our tests on oxides, the gap in r²SCAN with a U missed measured ones by 0.5 eV on average, and was about as often too wide as too narrow.", "r²SCAN+U can choose the wrong magnetic order, or give one to a crystal that really has none."], "caution": "Some of these results are doubtful; see the notes after them.", "structure": {"cell": {"a": 6.775, "c": 11.459}, "sites": [["Sr", "4a", 0, 0, 0.25], ["Sr", "8h", 0.165, 0.665, 0], ["Fe", "4b", 0, 0.5, 0.25], ["O", "16l", 0.1495, 0.6495, 0.3564], ["F", "4c", 0, 0, 0]], "relaxed_in": "r²SCAN+U (U = 2.5 eV on Fe)", "starting_structure": "a guess, made by putting other elements into another crystal's structure, and relaxing or resizing it with learned potentials"}, "values": {"infrared_active_lines": 13, "strongest_line_cm-1": 609, "its_intensity_km_per_mol": 1123, "total_intensity_km_per_mol": 4928, "highest_polar_longitudinal_frequency_cm-1": 709, "lines": [{"frequency_cm-1": 49, "symmetry": "A2g", "relative_intensity": null, "raman_active": false, "kinetic_energy": "Sr 85%"}, {"frequency_cm-1": 67, "symmetry": "A2u (∥ c)", "relative_intensity": 16, "raman_active": false, "kinetic_energy": "Sr 59%, F 34%"}, {"frequency_cm-1": 69, "symmetry": "Eg", "relative_intensity": null, "raman_active": true, "kinetic_energy": "Sr 96%"}, {"frequency_cm-1": 77, "symmetry": "Eu (⊥ c)", "relative_intensity": 31, "raman_active": false, "kinetic_energy": "Sr 84%"}, {"frequency_cm-1": 95, "symmetry": "A1u", "relative_intensity": null, "raman_active": false, "kinetic_energy": "F 84%, O 16%"}, {"frequency_cm-1": 107, "symmetry": "Eg", "relative_intensity": null, "raman_active": true, "kinetic_energy": "Sr 65%, Fe 26%"}, {"frequency_cm-1": 116, "symmetry": "B2u", "relative_intensity": null, "raman_active": false, "kinetic_energy": "O 100%", "motion": "turns FeO₄ groups"}, {"frequency_cm-1": 119, "symmetry": "B1g", "relative_intensity": null, "raman_active": true, "kinetic_energy": "Sr 99%"}, {"frequency_cm-1": 144, "symmetry": "B1u", "relative_intensity": null, "raman_active": false, "kinetic_energy": "Sr 100%"}, {"frequency_cm-1": 150, "symmetry": "A2g", "relative_intensity": null, "raman_active": false, "kinetic_energy": "Sr 56%, O 44%"}, {"frequency_cm-1": 162, "symmetry": "Eu (⊥ c)", "relative_intensity": 19, "raman_active": false, "kinetic_energy": "Sr 64%, Fe 21%"}, {"frequency_cm-1": 172, "symmetry": "Eg", "relative_intensity": null, "raman_active": true, "kinetic_energy": "O 76%, Sr 15%"}, {"frequency_cm-1": 176, "symmetry": "A2u (∥ c)", "relative_intensity": 0, "raman_active": false, "kinetic_energy": "F 58%, Sr 18%"}, {"frequency_cm-1": 177, "symmetry": "A1g", "relative_intensity": null, "raman_active": true, "kinetic_energy": "Sr 100%"}, {"frequency_cm-1": 180, "symmetry": "Eu (⊥ c)", "relative_intensity": 51, "raman_active": false, "kinetic_energy": "Sr 66%, O 25%"}, {"frequency_cm-1": 182, "symmetry": "B2g", "relative_intensity": null, "raman_active": true, "kinetic_energy": "Sr 55%, Fe 32%"}, {"frequency_cm-1": 186, "symmetry": "Eu (⊥ c)", "relative_intensity": 20, "raman_active": false, "kinetic_energy": "O 92%", "motion": "turns FeO₄ groups"}, {"frequency_cm-1": 203, "symmetry": "Eg", "relative_intensity": null, "raman_active": true, "kinetic_energy": "O 61%, Fe 25%"}, {"frequency_cm-1": 209, "symmetry": "B1g", "relative_intensity": null, "raman_active": true, "kinetic_energy": "O 99%", "motion": "bends FeO₄ groups"}, {"frequency_cm-1": 211, "symmetry": "A2u (∥ c)", "relative_intensity": 65, "raman_active": false, "kinetic_energy": "O 50%, Sr 46%"}, {"frequency_cm-1": 243, "symmetry": "A2g", "relative_intensity": null, "raman_active": false, "kinetic_energy": "Sr 59%, O 41%"}, {"frequency_cm-1": 259, "symmetry": "Eu (⊥ c)", "relative_intensity": 16, "raman_active": false, "kinetic_energy": "F 37%, Fe 33%, O 22%"}, {"frequency_cm-1": 260, "symmetry": "B1u", "relative_intensity": null, "raman_active": false, "kinetic_energy": "O 100%", "motion": "bends FeO₄ groups"}, {"frequency_cm-1": 262, "symmetry": "B2g", "relative_intensity": null, "raman_active": true, "kinetic_energy": "Sr 40%, O 33%, Fe 26%", "motion": "shifts FeO₄ groups"}, {"frequency_cm-1": 288, "symmetry": "Eu (⊥ c)", "relative_intensity": 24, "raman_active": false, "kinetic_energy": "F 91%"}, {"frequency_cm-1": 319, "symmetry": "Eg", "relative_intensity": null, "raman_active": true, "kinetic_energy": "O 73%, Fe 17%", "motion": "bends FeO₄ groups"}, {"frequency_cm-1": 319, "symmetry": "A2u (∥ c)", "relative_intensity": 3, "raman_active": false, "kinetic_energy": "Fe 46%, O 43%", "motion": "bends FeO₄ groups"}, {"frequency_cm-1": 324, "symmetry": "A1u", "relative_intensity": null, "raman_active": false, "kinetic_energy": "O 84%, F 16%", "motion": "bends FeO₄ groups"}, {"frequency_cm-1": 331, "symmetry": "Eu (⊥ c)", "relative_intensity": 9, "raman_active": false, "kinetic_energy": "F 55%, O 30%"}, {"frequency_cm-1": 374, "symmetry": "A1g", "relative_intensity": null, "raman_active": true, "kinetic_energy": "O 100%", "motion": "bends FeO₄ groups"}, {"frequency_cm-1": 386, "symmetry": "B2g", "relative_intensity": null, "raman_active": true, "kinetic_energy": "O 73%, Fe 23%", "motion": "bends FeO₄ groups"}, {"frequency_cm-1": 577, "symmetry": "Eg", "relative_intensity": null, "raman_active": true, "kinetic_energy": "O 80%, Fe 20%", "motion": "stretches Fe–O antisymmetrically"}, {"frequency_cm-1": 609, "symmetry": "Eu (⊥ c)", "relative_intensity": 100, "raman_active": false, "kinetic_energy": "O 85%", "motion": "stretches Fe–O antisymmetrically"}, {"frequency_cm-1": 610, "symmetry": "A2u (∥ c)", "relative_intensity": 85, "raman_active": false, "kinetic_energy": "O 76%, Fe 23%", "motion": "stretches Fe–O antisymmetrically"}, {"frequency_cm-1": 619, "symmetry": "B2g", "relative_intensity": null, "raman_active": true, "kinetic_energy": "O 81%, Fe 19%", "motion": "stretches Fe–O antisymmetrically"}, {"frequency_cm-1": 678, "symmetry": "B1u", "relative_intensity": null, "raman_active": false, "kinetic_energy": "O 100%", "motion": "stretches Fe–O symmetrically"}, {"frequency_cm-1": 679, "symmetry": "A1g", "relative_intensity": null, "raman_active": true, "kinetic_energy": "O 100%", "motion": "stretches Fe–O symmetrically"}]}, "ground_state": {"method": "r²SCAN+U", "program": "dft", "energy_above_hull_meV_per_atom": 12, "magnetic_order": "antiferromagnetic"}, "notes_on_the_results": {"notes": ["The second strongest line, at 610 cm⁻¹, is 85% as strong as the strongest, so a small error could make them change places.", "The Born charges, as means over directions and each element's atoms, are 2.53 for Sr, 2.46 for Fe, −2.16 for O and −1.41 for F. A line's dipole needn't follow from the mean Born charges, since their principal values run from −2.96 to −1.72 for O."]}, "run_times": {"this_property": ["r²SCAN+U finite-difference Γ-point phonons with their ground state (18 atoms, 32 k-points, spin-polarised): 1.8 min on 16 vCPUs (AMD EPYC).", "r²SCAN+U single point with Berry-phase polarisation, 2 runs (18 atoms, 4×4×4 k-mesh, spin-polarised): 33 to 44 s each on 4 vCPUs (Intel Xeon).", "r²SCAN+U single point with Berry-phase polarisation, 12 runs (18 atoms, 4×4×4 k-mesh, spin-polarised): 8 to 25 s each on 16 vCPUs, summing to 2.7 min.", "HSE06 single point (18 atoms, 16 k-points, spin-polarised): 39 s on 16 vCPUs (Intel Xeon).", "HSE06 DFPT permittivity and Born charges with their ground state (18 atoms, 16 k-points, further k-points of its own for the field's response, spin-polarised): 3.5 min on 32 vCPUs (Intel Xeon).", "Together these used 3.3 vCPU-hours."]}}